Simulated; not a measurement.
{"formula": "CaLaCu2Ga2", "space_group": "P-3m1", "property": "electric field gradients and quadrupole couplings", "method": {"name": "r²SCAN", "program": "dft", "known_error": "In our tests on 74 crystals, 83 quadrupole couplings of various elements lay typically 10% from the measured ones, and within 25% four times in five, though small ones can be far off."}, "notes": ["The gradients are for atoms at rest. Vzz is the tensor's principal value of largest size. A coupling is the size of eQVzz/h, for the isotope's tabulated quadrupole moment Q (Stone, IAEA, INDC(NDS)-0833, 2021)."], "caution": "Some of these results are doubtful; see the notes after them.", "structure": {"cell": {"a": 4.293, "c": 8.115}, "sites": [["Ca", "1a", 0, 0, 0], ["La", "1b", 0, 0, 0.5], ["Cu", "2d", "1/3", "2/3", 0.2388], ["Ga", "2d", "1/3", "2/3", 0.7551]], "relaxed_in": "r²SCAN", "starting_structure": "a calculated one from the Alexandria database"}, "values": {"sites": {"Ca": {"Vzz_1e21_V_per_m2": -1.11, "asymmetry": 0.0, "isotope": "43Ca", "quadrupole_coupling_size_MHz": 1.1, "highest_NQR_line_MHz": 0.236}, "La": {"Vzz_1e21_V_per_m2": -4.49, "asymmetry": 0.0, "isotope": "139La", "quadrupole_coupling_size_MHz": 22.4, "highest_NQR_line_MHz": 4.8}, "Cu": {"Vzz_1e21_V_per_m2": 4.47, "asymmetry": 0.0, "Vzz_axis": "along c", "isotope": "63Cu", "quadrupole_coupling_size_MHz": 23.8, "highest_NQR_line_MHz": 11.9}, "Ga": {"Vzz_1e21_V_per_m2": 7.34, "asymmetry": 0.0, "isotope": "69Ga", "quadrupole_coupling_size_MHz": 30.3, "highest_NQR_line_MHz": 15.2}}}, "ground_state": {"method": "r²SCAN", "program": "dft", "energy_above_hull_meV_per_atom": 55, "magnetic_order": "none"}, "notes_on_the_results": {"notes": ["By Löwdin's projections, Cu's d orbitals hold 9.70 electrons, and dxy + dx²−y² − (dxz + dyz)/2 − dz² is −0.05, with z along the axis of Vzz. These counts move charge from anions to cations, so they compare only between sites with like neighbours, and to about 0.03 electron. A positive imbalance makes Vzz more positive, but uneven p orbitals, which aren't counted, often outweigh it.", "At Ca, La and Ga, a coarser mesh of k-points may change the gradient by up to a quarter, or by 0.04 × 10²¹ V/m² where it is small."]}, "run_times": {"this_property": ["r²SCAN single point with electric field gradients (6 atoms, 3,630 k-points): 19 s on 16 vCPUs (AMD EPYC).", "r²SCAN single point with electric field gradients (6 atoms, 1,800 k-points): 27 s on 4 vCPUs (AMD EPYC).", "r²SCAN single point (6 atoms, 882 k-points): 24 s on 4 vCPUs (AMD EPYC).", "Together these used 8.5 vCPU-minutes."]}}